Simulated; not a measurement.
{"material": "amorphous SiO₂/largely crystalline HfO₂ with an oxide layer of 75% Sm and 25% Ta", "family": "dipole layers between amorphous silica and largely crystalline hafnia", "design": {"dopant": "Sm", "codopant": "Ta", "share": 25}, "added_cations_1e14_per_cm2": {"Sm": 5.44, "Ta": 1.81}, "method": "Learned potentials made this structure. NEP89 quenched the two films, and PET-MAD relaxed them, and then, with every mass set to 25 u, melted the middle of the stack at 5000 K, held it at 3200 K for 4.5 ps, cooled it to 1400 K in 9 ps and then to 100 K, and relaxed it. r²SCAN in our DFT code at 500 eV (PAW, Γ point, dipole correction) then relaxed it for up to 12 steps, towards 0.12 eV/Å. Atoms tagged 0 stayed where the potentials put them, and those tagged 2 moved as one body. The undoped stacks' and crystalline oxides' values were calculated beforehand in our DFT code, with the same PAW files. A threshold shift is the vacuum step of a blank, which is the same stack with a layer of HfO₂, less this stack's. The learned potential is poor for open 4f shells, so it melted Y in place of Sm, and only the DFT relaxation tells the two apart. There Sm is trivalent, with its 4f electrons held in the core, so their levels are left out of the gap.", "check_against_measurements": "This method missed its check: for six elements, differences between mean shifts were 0.32 V off, where 0.25 was allowed and predicting no change gives 0.44. That supports a large change's direction, and not its size. The other quantities are unchecked. No measured shift was compared for Sm.", "limits": "There is no silicon channel, gate metal or fixed charge, and the layer was put at the interface by hand. The potentials have no explicit long-range electrostatics. PET-MAD's energies favour large dipoles more than r²SCAN's do, so it probably exaggerates differences between layers. The slab's free faces can set its gap. The melt's height is fixed by an assumed volume for each oxide, which the added thickness mostly repeats.", "note": "This is one small glass. Its step scatters from glass to glass by 0.6 to 1.2 V, depending on the layer, so only the mean of many is a prediction. A state's shares are as our DFT code divides it among the atoms, and another division would give other shares.", "caution": "Some of these results are doubtful; see the notes after them.", "zero_of_the_shifts": "The blank only adds HfO₂ to HfO₂, which should shift nothing, yet its vacuum step lies 0.26 ± 0.05 V from that of the stack with no layer, for an unknown cause. So the zero of these shifts is unsure by about that much, and those from the blank were mostly more negative than the measured ones.", "threshold_shift_of_all_cells_V": {"mean": -0.351, "standard_error": 0.07, "cells": 128, "mean_from_the_stack_with_no_layer": -0.087}, "r2SCAN": {"vacuum_step_hafnia_less_silica_eV": -2.115, "slab_gap_eV": 4.171, "highest_filled_state_shares": {"O": 0.95, "Si": 0.0, "Hf": 0.02, "Sm": 0.01, "Ta": 0.01}, "lowest_empty_state_shares": {"O": 0.4, "Si": 0.0, "Hf": 0.6, "Sm": 0.0, "Ta": 0.0}, "threshold_shift_V": 0.17, "largest_force_left_eV_per_angstrom": 0.301, "dopants": {"Sm": {"effective_coordination_number": 5.81, "oxygen_bond_angstrom": 2.346, "share_of_its_oxygens_on_Si": 0.53, "share_of_its_oxygens_on_Hf": 0.5}, "Ta": {"effective_coordination_number": 5.2, "oxygen_bond_angstrom": 1.947, "share_of_its_oxygens_on_Si": 0.18, "share_of_its_oxygens_on_Hf": 0.64}}, "Si_O_Si_bridges": 42, "oxygens_on_one_Si": 13, "O_O_bonds": 0}, "structure_from_the_learned_potentials": {"cell_angstrom": [10.5, 10.5, 30.0], "elements": "O O O O O Si Si O Si Si Si Si O O O O O O Si O O O Si O Si Si O Si Si O O O O O O Si O O O O Si O O O O Si Si Si O O O Si Si Si O O O O O O O Si O O O Si O O Si Si O O Hf Hf O Hf Hf O Hf O O O O O Hf O O O O Hf O O Hf Hf Hf Hf Hf O Hf O O Hf Hf O O O O O O O O Hf O O Hf O Hf O O O O O Hf O O Hf O O O O O Hf O O O O Hf O Hf O O O Hf O O O Sm O O Sm O Sm O Sm Sm O O Ta O O O O Ta O O Sm", "tags": "1110001010101101001111000100110001011100111010110101001111011100011100002121211222111211111221211111222121112222222222212111111221222111211212221111111111111111111111", "positions_angstrom": [[7.56, 0.592, 10.149], [1.283, 7.862, 9.922], [0.136, 8.264, 12.935], [3.056, 2.138, 5.531], [9.836, 2.84, 7.824], [6.588, 8.017, 8.781], [9.648, 8.102, 11.67], [6.633, 6.939, 7.576], [2.824, 8.243, 9.599], [5.746, 5.693, 7.088], [4.291, 3.345, 17.061], [9.728, 3.36, 6.27], [9.545, 9.307, 10.591], [5.159, 2.864, 14.167], [7.892, 8.933, 8.626], [3.411, 9.112, 13.558], [4.562, 0.267, 6.698], [6.863, 2.815, 7.764], [6.74, 6.959, 11.732], [0.464, 3.852, 11.344], [3.826, 3.952, 18.525], [6.459, 7.268, 10.184], [1.737, 2.535, 6.365], [1.404, 1.349, 7.441], [3.181, 6.99, 6.944], [0.869, 6.3, 10.194], [0.522, 5.616, 8.773], [4.098, 9.515, 7.565], [9.104, 1.288, 13.862], [5.815, 0.322, 13.993], [2.936, 9.624, 8.717], [5.341, 8.984, 8.454], [10.031, 4.957, 6.395], [1.408, 1.268, 12.228], [1.696, 6.51, 6.543], [0.422, 2.266, 11.497], [3.613, 8.284, 11.008], [3.474, 6.483, 13.059], [3.284, 7.019, 8.579], [5.412, 4.876, 8.45], [6.282, 1.82, 13.665], [0.326, 1.641, 9.985], [3.311, 3.706, 15.814], [1.871, 3.975, 7.133], [7.021, 5.476, 12.126], [6.883, 3.196, 6.169], [2.335, 5.357, 12.729], [3.509, 2.919, 14.371], [3.531, 8.483, 6.442], [2.879, 3.886, 13.201], [0.426, 2.668, 5.409], [3.95, 7.961, 12.579], [5.512, 3.273, 8.564], [0.095, 1.511, 8.396], [9.932, 6.551, 11.014], [8.09, 7.846, 12.196], [2.04, 5.713, 11.151], [1.043, 5.725, 13.668], [6.562, 4.777, 6.04], [6.713, 2.043, 12.169], [9.589, 2.343, 12.672], [8.644, 10.093, 9.458], [9.449, 0.382, 8.299], [4.343, 6.039, 6.364], [8.344, 2.953, 5.561], [7.085, 2.091, 10.596], [5.636, 2.563, 9.99], [5.623, 7.836, 12.595], [0.892, 5.282, 7.235], [4.426, 1.811, 6.322], [4.299, 2.592, 7.745], [5.72, 2.302, 5.474], [7.356, 1.852, 24.161], [10.152, 2.482, 17.835], [2.103, 0.709, 24.58], [0.348, 8.3, 20.41], [3.856, 1.859, 24.161], [5.539, 9.506, 20.941], [10.058, 9.955, 16.782], [2.1, 5.963, 24.588], [0.353, 3.112, 22.582], [9.103, 8.402, 24.53], [5.866, 6.841, 20.367], [5.743, 4.116, 17.01], [3.643, 3.169, 20.399], [5.608, 0.709, 24.584], [1.015, 0.932, 17.583], [1.162, 6.603, 16.551], [8.855, 0.964, 17.447], [7.563, 3.24, 20.382], [10.26, 0.984, 14.96], [0.351, 5.638, 22.774], [3.851, 7.113, 24.158], [2.17, 0.338, 19.235], [9.104, 9.77, 23.052], [5.695, 5.488, 18.655], [7.652, 7.993, 20.507], [6.709, 1.788, 19.239], [0.37, 3.722, 20.446], [9.097, 4.451, 21.072], [9.101, 5.961, 24.591], [0.353, 1.855, 24.161], [5.605, 9.774, 23.055], [3.757, 9.385, 19.001], [5.603, 5.965, 24.588], [1.772, 9.864, 20.911], [9.124, 9.394, 20.954], [0.241, 4.394, 18.578], [7.356, 0.387, 22.763], [5.603, 3.151, 24.535], [9.104, 3.147, 24.544], [2.102, 9.776, 23.052], [2.1, 8.404, 24.524], [0.352, 8.364, 22.571], [7.354, 7.11, 24.16], [0.352, 0.391, 22.766], [9.103, 4.52, 23.069], [7.363, 3.11, 22.582], [5.6, 8.405, 24.53], [0.578, 8.94, 15.341], [3.854, 8.365, 22.572], [1.674, 2.198, 19.924], [2.391, 7.688, 17.782], [8.85, 3.598, 16.849], [2.14, 7.334, 20.094], [5.587, 0.131, 19.184], [8.264, 9.585, 15.692], [7.358, 8.359, 22.574], [3.852, 5.637, 22.775], [2.197, 4.477, 20.986], [3.857, 0.391, 22.768], [5.603, 4.525, 23.066], [2.105, 3.15, 24.536], [6.939, 6.734, 17.623], [9.409, 2.365, 19.704], [5.529, 4.054, 20.718], [0.352, 7.112, 24.158], [7.527, 4.653, 19.027], [4.112, 7.926, 20.398], [9.102, 0.704, 24.582], [9.108, 8.242, 17.484], [7.355, 5.637, 22.774], [2.1, 4.523, 23.064], [3.855, 3.112, 22.579], [3.019, 8.905, 16.494], [7.043, 9.09, 18.985], [7.099, 2.182, 16.895], [6.096, 10.337, 17.197], [4.094, 6.79, 18.499], [4.405, 10.234, 15.628], [8.643, 10.48, 13.097], [9.095, 5.791, 17.686], [7.704, 2.036, 14.554], [8.93, 4.423, 11.854], [1.501, 10.369, 13.748], [9.314, 7.006, 19.926], [0.911, 9.062, 18.518], [0.359, 7.083, 14.864], [9.216, 6.509, 15.265], [5.977, 8.37, 15.572], [8.18, 3.212, 10.354], [3.988, 1.269, 19.839], [7.189, 8.631, 17.017], [3.02, 1.378, 14.543], [4.638, 1.765, 17.028], [7.2, 9.126, 13.861]]}, "structure_after_r2SCAN": {"cell_angstrom": [10.5, 10.5, 30.0], "elements": "O O O O O Si Si O Si Si Si Si O O O O O O Si O O O Si O Si Si O Si Si O O O O O O Si O O O O Si O O O O Si Si Si O O O Si Si Si O O O O O O O Si O O O Si O O Si Si O O Hf Hf O Hf Hf O Hf O O O O O Hf O O O O Hf O O Hf Hf Hf Hf Hf O Hf O O Hf Hf O O O O O O O O Hf O O Hf O Hf O O O O O Hf O O Hf O O O O O Hf O O O O Hf O Hf O O O Hf O O O Sm O O Sm O Sm O Sm Sm O O Ta O O O O Ta O O Sm", "tags": "1110001010101101001111000100110001011100111010110101001111011100011100002121211222111211111221211111222121112222222222212111111221222111211212221111111111111111111111", "positions_angstrom": [[7.614, 0.618, 10.224], [1.321, 7.692, 10.043], [0.256, 8.464, 12.828], [3.056, 2.138, 5.531], [9.836, 2.84, 7.824], [6.588, 8.017, 8.781], [9.828, 8.15, 11.543], [6.633, 6.939, 7.576], [2.785, 8.221, 9.602], [5.746, 5.693, 7.088], [4.48, 3.971, 17.171], [9.728, 3.36, 6.27], [9.681, 9.364, 10.485], [5.5, 3.173, 14.322], [7.892, 8.933, 8.626], [3.602, 9.576, 13.386], [4.562, 0.267, 6.698], [6.863, 2.815, 7.764], [6.798, 7.234, 11.768], [0.401, 4.302, 10.873], [3.923, 4.752, 18.498], [6.496, 7.278, 10.192], [1.737, 2.535, 6.365], [1.404, 1.349, 7.441], [3.181, 6.99, 6.944], [0.91, 6.007, 10.329], [0.522, 5.616, 8.773], [4.098, 9.515, 7.565], [9.425, 1.778, 13.756], [6.151, 0.67, 13.777], [2.936, 9.624, 8.717], [5.341, 8.984, 8.454], [10.031, 4.957, 6.395], [1.818, 2.052, 12.019], [1.696, 6.51, 6.543], [0.614, 2.74, 11.267], [3.687, 8.444, 10.943], [3.751, 6.915, 13.12], [3.284, 7.019, 8.579], [5.412, 4.876, 8.45], [6.579, 2.19, 13.591], [0.356, 1.788, 9.969], [3.57, 4.156, 15.839], [1.871, 3.975, 7.133], [6.909, 5.769, 12.314], [6.883, 3.196, 6.169], [2.631, 5.765, 12.9], [3.823, 3.344, 14.441], [3.531, 8.483, 6.442], [3.25, 4.31, 13.283], [0.426, 2.668, 5.409], [4.138, 8.358, 12.499], [5.512, 3.273, 8.564], [0.095, 1.511, 8.396], [9.972, 6.557, 11.068], [8.238, 8.023, 12.072], [2.22, 5.798, 11.333], [1.394, 6.157, 13.895], [6.562, 4.777, 6.04], [6.989, 2.554, 12.093], [9.9, 2.797, 12.521], [8.652, 10.095, 9.448], [9.449, 0.382, 8.299], [4.343, 6.039, 6.364], [8.344, 2.953, 5.561], [7.16, 2.169, 10.488], [5.644, 2.521, 9.979], [5.804, 8.314, 12.524], [0.892, 5.282, 7.235], [4.426, 1.811, 6.322], [4.299, 2.592, 7.745], [5.72, 2.302, 5.474], [7.532, 2.734, 24.08], [10.476, 3.223, 17.8], [2.279, 1.59, 24.499], [0.526, 9.191, 20.334], [4.031, 2.74, 24.08], [5.686, 10.385, 20.841], [10.374, 10.707, 16.656], [2.276, 6.844, 24.507], [0.528, 3.993, 22.501], [9.279, 9.283, 24.449], [6.06, 7.699, 20.357], [5.901, 4.781, 17.054], [3.806, 3.98, 20.355], [5.784, 1.59, 24.503], [1.337, 1.702, 17.427], [1.157, 7.289, 16.634], [9.21, 1.684, 17.427], [7.791, 4.025, 20.298], [10.584, 1.612, 14.862], [0.526, 6.519, 22.693], [4.027, 7.994, 24.077], [2.424, 1.161, 19.131], [9.279, 10.651, 22.971], [5.891, 6.265, 18.693], [7.832, 8.868, 20.43], [6.942, 2.575, 19.166], [0.547, 4.542, 20.384], [9.277, 5.3, 20.987], [9.276, 6.842, 24.51], [0.528, 2.736, 24.08], [5.78, 10.655, 22.974], [3.967, 10.21, 18.814], [5.778, 6.846, 24.507], [1.967, 10.742, 20.819], [9.302, 10.279, 20.876], [0.471, 5.175, 18.525], [7.531, 1.268, 22.682], [5.778, 4.032, 24.454], [9.28, 4.028, 24.463], [2.278, 10.657, 22.971], [2.276, 9.285, 24.443], [0.528, 9.245, 22.49], [7.529, 7.991, 24.079], [0.528, 1.272, 22.685], [9.278, 5.401, 22.988], [7.538, 3.991, 22.501], [5.775, 9.286, 24.449], [0.768, 9.546, 15.152], [4.029, 9.246, 22.491], [1.831, 3.026, 19.747], [2.521, 8.336, 17.776], [9.21, 4.288, 16.711], [2.322, 8.205, 20.077], [5.729, 1.022, 19.011], [8.537, 10.386, 15.648], [7.534, 9.24, 22.493], [4.028, 6.518, 22.694], [2.364, 5.298, 20.923], [4.032, 1.272, 22.687], [5.779, 5.406, 22.985], [2.281, 4.031, 24.455], [7.163, 7.58, 17.758], [9.606, 3.175, 19.651], [5.697, 4.926, 20.59], [0.527, 7.993, 24.077], [7.731, 5.372, 18.904], [4.323, 8.806, 20.322], [9.278, 1.585, 24.501], [9.363, 9.04, 17.444], [7.531, 6.518, 22.693], [2.276, 5.404, 22.984], [4.031, 3.994, 22.498], [3.205, 9.297, 16.326], [7.219, 9.99, 18.93], [7.403, 2.939, 16.765], [6.398, 11.147, 17.03], [4.27, 7.542, 18.522], [4.658, 10.683, 15.536], [9.114, 10.922, 12.993], [9.358, 6.569, 17.593], [8.024, 2.505, 14.392], [8.687, 4.582, 11.675], [1.753, 10.924, 13.456], [9.507, 7.884, 19.905], [1.143, 9.868, 18.413], [0.552, 7.668, 14.799], [9.33, 7.272, 15.131], [6.318, 8.96, 15.599], [8.191, 3.297, 10.059], [4.169, 2.074, 19.925], [7.487, 9.441, 17.023], [3.28, 1.824, 14.508], [4.73, 2.371, 17.347], [7.665, 9.457, 13.814]]}, "notes_on_the_results": {"known_limit": "Where our DFT code holds a lanthanide's 4f shell in the core, it uses pslibrary's PAW files with an added f projector. That projector was set by agreement with VASP, so a repeat in VASP isn't wholly independent. "}, "run_times": ["melt and quench of 2 cells with the learned potential PET-MAD, 64 runs (166 atoms): 3,091 to 5,809 s each on 4 vCPUs (AMD EPYC, Intel Xeon).", "r²SCAN relaxation in our DFT code, 128 runs (166 atoms): 147 to 1,119 s each on 16 vCPUs (AMD EPYC, Intel Xeon).", "HSE06 single point in our DFT code, 4 runs (166 atoms): 480 to 665 s each on 16 vCPUs (AMD EPYC)."]}